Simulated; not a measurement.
{"material": "amorphous La₂O₃", "defect": "Y in place of La", "method": "These results are calculated by density functional theory, in the hybrid HSE06 unless a key names another functional. The film is modelled by 6 periodic cells, with no surface, which were chosen from 9 for a low energy and a wide gap. First the learned potential PET-MAD-S 1.6 quenched them from the melt at about 400 K/ps, with springs to keep hot anions from pairing. r²SCAN then aged each by keeping whichever of over 100 local disturbances lowered it, and r²SCAN+rVV10 relaxed it to zero stress. Plain r²SCAN then relaxed its atoms once more. Each site is a random La atom of a cell. The film only relaxes about the defect, and isn't melted or annealed with it, so an impurity that was there during growth may be bonded otherwise. Our plane-wave PAW DFT code relaxed each charge at fixed volume and spin, first in r²SCAN (500 eV) from distorted starts and from the neighbouring charges' structures, and then in HSE06 (450 eV) from the best of those, at Γ. Spin–orbit coupling and zero-point motion are left out. Charged cells have Kumagai and Oba's correction, and vertical levels that of Gake et al., both in our own code, with the film's dielectric constants from perturbation theory in r²SCAN, at Γ in one to three of its cells.", "known_error": "In our tests, mostly on vacancies, H and main-group guests in oxides and nitrides, a site's thermodynamic level in HSE06 moved by 0.05 eV in VASP at the same structures (root mean square), by 0.2 in a cell four times as large, and by 0.2 with 60% more starts, which moved a mean of six sites by 0.1. Most hardly moved, and a few by 1 eV or more. Those starts moved HSE06's vertical levels by 0.4 eV, and formation energies in both HSE06 and r²SCAN by 0.2, apart from two sites in Si₃N₄. Where we compared them, HSE06's gaps of such cells lay from about 1.5 eV under measured ones (SiO₂ and AlN) to about 1 over (Nb₂O₅), so whether a level near an edge is in a real film's gap isn't settled.", "check_against_measurements": "In HSE06, eleven vertical levels in amorphous oxides were 0.9 eV from measured absorption, photoemission and detrapping energies (root mean square), which misses our bar of 0.6, though an absorption also has the attraction that these leave out. The error in a change was 1.2 eV, against 2.1 for predicting none. HSE06's thermodynamic levels in two silicate glasses failed against redox potentials in melts: under 80% of pairs were in order, and changes were worse than predicting none. A melt compensates each charge and these cells don't, and the errors follow the defect's charge, by about 1 eV for each unit.", "definitions": "A level is the Fermi level at which two relaxed charges are equal in energy, whatever barrier lies between them. A vertical level keeps the atoms of its first charge, and has no attraction between electron and hole. Each method's edges are its own highest filled and lowest empty levels of the same cell with nothing added. They can be tail states, and they and the film's own traps can lie on the miscoordinated atoms that a fast quench leaves. U is the level at which a charge gains an electron less that at which it loses one. It is given only at sites where every carrier is on or beside the defect, and the spin on the Y changes in both steps with no bond between anions made or broken, so its mean needn't be the difference of the mean levels. A carrier counts as spread if under about half of it lies in a sphere of 15 atoms' volume. So small a cell can't hold a shallow, hydrogen-like state. A state with no unpaired electron is spin-restricted. Each method has its own state of each charge, which is the lowest that it found, except that one with a spread carrier has to be 0.7 eV lower to count, and one with a carrier trapped elsewhere 0.5 eV. Charges that weren't tried can be lower, as the film itself can trap further carriers. A bond is any contact within 0.45 Å of the covalent radii's sum that no third atom bridges at over 80°. Formation energies have the Fermi level at the method's own valence edge, and exchange atoms with hcp Y and double hcp La. They leave out what the glass itself gained, where undoing the defect shows a gain. If the Y held all the change, its formal valence would be the charge plus 3. An atom's spin or share is that in its Voronoi cell.", "charges_tried": ["+1", "0", "−1"], "site": "1 of 6", "place_angstrom": [2.45, 8.18, 7.1], "bonds_of_the_La_that_was_there_in_r2scan": "O at 2.36, O at 2.38, O at 2.40, O at 2.45, O at 2.57, O at 2.70 Å", "the_host_cells_atoms_by_number_of_bonds_in_r2scan": {"La": {"5": 2, "6": 22, "7": 17, "8": 1}, "O": {"3": 2, "4": 44, "5": 15, "6": 2}}, "structure_before_relaxing_made_from_the_r2scan_host": {"lattice_angstrom": [[12.027, 0.23, 0.23], [0.225, 12.414, -0.317], [0.245, -0.328, 12.133]], "positions_angstrom": {"La1": [8.21, 11.82, 6.51], "La2": [6.06, 0.1, 10.28], "La3": [2.31, 11.12, 9.7], "La4": [4.23, 10.18, 3.52], "La5": [5.82, 3.58, 11.82], "La6": [10.24, 11.91, 10.28], "La7": [8.06, 4.83, 2.61], "La8": [2.68, 5.59, 10.48], "La9": [1.64, 2.22, 10.28], "La10": [10.46, 7.85, 5.32], "La11": [8.44, 8.94, 8.68], "La12": [3.69, 0.41, 1.14], "La13": [8.68, 6.9, 11.78], "La14": [6.08, 7.59, 5.55], "La15": [1.89, 1.33, 4.78], "La16": [4.69, 2.47, 7.89], "La17": [1.86, 6.72, 3.96], "La18": [10.92, 2.04, 8.06], "La19": [7.89, 3.05, 5.91], "La20": [10.48, 9.98, 0.78], "La21": [12.02, 8.44, 9.94], "La22": [5.65, 0.74, 4.33], "La23": [10.21, 0.74, 4.25], "La24": [6.44, 10.21, 0.36], "La25": [6.69, 5.4, 8.74], "La26": [4.8, 11.11, 6.89], "La27": [12.77, 10.44, 3.64], "La28": [10.15, 3.08, 11.61], "La29": [5.02, 7.0, 1.94], "La30": [11.16, 4.2, 4.68], "La31": [8.05, 9.98, 3.64], "La32": [12.13, 0.87, 1.32], "La33": [2.09, 3.74, 1.67], "La34": [11.43, 6.48, 1.63], "La35": [10.75, 5.68, 8.29], "La36": [7.64, 1.15, 1.41], "La37": [1.79, 4.49, 6.97], "La38": [4.96, 8.41, 9.93], "La39": [-0.36, 10.62, 6.63], "La40": [4.68, 4.27, 4.52], "La41": [2.13, 8.89, 0.52], "O42": [6.67, 15.31, 3.55], "O43": [10.18, 0.83, 12.66], "O44": [6.18, 3.08, 9.66], "O45": [8.02, 11.68, 11.45], "O46": [12.71, 5.19, 3.24], "O47": [3.74, 9.72, 8.36], "O48": [10.08, 10.51, 5.04], "O49": [8.19, 8.41, 5.53], "O50": [3.61, -0.27, 5.23], "O51": [4.93, 5.98, 10.16], "O52": [11.24, 11.61, 2.31], "O53": [4.13, 9.05, 5.65], "O54": [0.99, 9.72, 8.24], "O55": [7.79, 3.27, 0.75], "O56": [0.81, 8.76, 5.38], "O57": [8.37, 9.17, 1.33], "O58": [9.26, 3.05, 3.93], "O59": [9.66, 4.15, 6.99], "O60": [2.84, 3.67, 8.86], "O61": [6.36, 1.2, 6.61], "O62": [0.34, 0.31, 9.21], "O63": [3.15, 6.08, 5.79], "O64": [12.26, -0.14, 5.5], "O65": [0.18, 1.83, 3.12], "O66": [6.65, 5.93, 0.74], "O67": [6.82, 10.91, 8.23], "O68": [5.76, 1.3, 12.34], "O69": [12.46, 2.97, 6.36], "O70": [11.65, 3.73, 9.54], "O71": [9.92, 6.11, 3.69], "O72": [10.47, 8.05, 7.76], "O73": [12.19, 3.25, 0.33], "O74": [6.25, 5.93, 3.83], "O75": [5.4, -0.7, 2.39], "O76": [9.75, 11.13, 8.1], "O77": [3.37, 2.08, 2.91], "O78": [2.57, 8.07, 10.4], "O79": [2.37, 11.26, 1.96], "O80": [3.37, 2.91, 5.96], "O81": [1.17, 6.3, 8.57], "O82": [11.95, 6.03, 6.03], "O83": [6.0, 8.74, 3.21], "O84": [3.52, 5.35, 2.78], "O85": [7.18, 8.46, 10.69], "O86": [1.92, 6.2, 12.65], "O87": [3.96, 0.41, 8.9], "O88": [8.23, 12.45, 3.33], "O89": [9.57, 5.42, 0.74], "O90": [2.79, 8.46, 2.81], "O91": [9.47, 1.61, 9.86], "O92": [2.41, 12.83, 11.41], "O93": [6.44, 10.93, 5.06], "O94": [6.06, 4.38, 6.74], "O95": [6.32, 7.57, 7.95], "O96": [8.83, 6.16, 9.56], "O97": [11.71, 8.67, 2.54], "O98": [3.4, 3.55, 11.76], "O99": [4.47, 8.76, 0.38], "O100": [9.95, 9.49, 10.46], "O101": [0.57, 10.22, 11.31], "O102": [11.13, 7.52, 11.95], "O103": [4.73, -1.43, 11.38], "O104": [9.4, 1.2, 6.42], "Y105": [2.45, 8.18, 7.1]}}, "gap_in_hse06_ev": 4.92, "gap_in_r2scan_ev": 3.86, "levels": [{"charges": "+1/0", "above_valence_edge_in_hse06_ev": 0.54, "below_conduction_edge_in_hse06_ev": 4.39, "above_valence_edge_in_r2scan_ev": -0.07, "notes_on_hse06": ["Here the spin changes on the atoms beside the Y, and hardly on the Y itself."]}, {"charges": "0/−1", "above_valence_edge_in_hse06_ev": 4.41, "below_conduction_edge_in_hse06_ev": 0.51, "above_valence_edge_in_r2scan_ev": 3.63, "notes_on_hse06": ["Here the spin changes on the atoms beside the Y, and hardly on the Y itself."]}], "vertical_levels": [{"from_charge": "+1", "to_charge": "0", "above_valence_edge_in_hse06_ev": 2.37, "below_conduction_edge_in_hse06_ev": 2.56}], "states_in_hse06": [{"charge": "+1", "unpaired_electrons": 1, "carriers": "on or beside the defect", "lowest_of_the_charges_tried_at_fermi_levels": "below 0.54 eV", "formation_energy_in_r2scan_ev": 0.01, "correction_included_in_hse06_ev": -0.02, "bonds_of_the_added_Y": "O at 2.24, O at 2.25, O at 2.32, O at 2.34, O at 2.35, O at 2.39 Å", "atoms_with_most_spin": [{"atom": "O53", "spin": 0.53, "from_the_added_atom_angstrom": 2.3, "bonds": "Y at 2.34, La at 2.50, La at 2.55, La at 2.60 Å"}, {"atom": "O47", "spin": 0.45, "from_the_added_atom_angstrom": 2.2, "bonds": "Y at 2.25, La at 2.39, La at 2.46, La at 2.83 Å"}], "other_minima": [{"uncorrected_energy_over_this_in_hse06_ev": -0.34, "unpaired_electrons": 1, "carriers": "some trapped elsewhere in the film"}], "unpaired_electrons_tried_in_either_method": [1], "starts": {"HSE06": 5, "r²SCAN": 10}, "largest_force_ev_per_angstrom": 0.014, "relaxed_positions_of_atoms_that_moved_over_0.15_angstrom": {"La6": [10.29, 12.04, 10.2], "La10": [10.44, 7.85, 5.5], "La11": [8.49, 9.1, 8.75], "La13": [8.63, 6.79, 11.88], "La14": [6.18, 7.69, 5.7], "La25": [6.81, 5.24, 8.8], "La29": [5.07, 7.05, 2.09], "La32": [12.08, 1.02, 1.33], "La35": [10.67, 5.58, 8.41], "La38": [5.07, 8.28, 9.9], "La40": [4.71, 4.39, 4.67], "O44": [6.1, 2.92, 9.71], "O47": [3.87, 9.35, 8.05], "O48": [10.23, 10.48, 4.97], "O49": [8.21, 8.61, 5.66], "O53": [4.03, 9.06, 5.83], "O54": [1.09, 9.61, 8.19], "O62": [0.29, 0.16, 9.11], "O63": [3.02, 6.2, 5.89], "O66": [6.64, 5.88, 0.91], "O70": [11.79, 3.72, 9.44], "O71": [9.94, 6.25, 3.79], "O72": [10.34, 7.9, 7.97], "O74": [6.31, 6.0, 4.04], "O77": [3.14, 2.02, 2.74], "O78": [2.77, 8.06, 10.41], "O81": [1.31, 6.45, 8.5], "O82": [11.85, 5.99, 6.15], "O83": [6.02, 8.76, 3.36], "O89": [9.57, 5.4, 0.92], "O94": [6.03, 4.27, 6.84], "O95": [6.58, 7.43, 8.03], "O96": [8.88, 5.47, 9.98], "O97": [11.92, 8.78, 2.25], "O99": [4.62, 8.71, 0.41], "O100": [10.1, 9.67, 10.43], "O101": [0.76, 10.03, 11.28], "O102": [10.97, 7.47, 11.88], "Y105": [2.29, 8.09, 7.07]}}, {"charge": "0", "unpaired_electrons": 0, "lowest_of_the_charges_tried_at_fermi_levels": "above 0.54 eV and below 4.41 eV", "formation_energy_in_r2scan_ev": -0.05, "bonds_of_the_added_Y": "O at 2.18, O at 2.25, O at 2.25, O at 2.30, O at 2.31 Å", "unpaired_electrons_tried_in_either_method": [0], "starts": {"HSE06": 1, "r²SCAN": 11}, "largest_force_ev_per_angstrom": 0.029, "relaxed_positions_of_atoms_that_moved_over_0.15_angstrom": {"La10": [10.44, 7.87, 5.5], "La11": [8.44, 9.07, 8.76], "La14": [6.13, 7.77, 5.61], "La35": [10.67, 5.58, 8.44], "La40": [4.74, 4.39, 4.66], "O48": [10.23, 10.48, 4.98], "O49": [8.21, 8.59, 5.58], "O54": [1.06, 9.61, 8.14], "O62": [0.28, 0.16, 9.09], "O63": [3.04, 6.34, 6.0], "O71": [9.93, 6.23, 3.78], "O72": [10.3, 7.89, 7.91], "O74": [6.28, 6.04, 3.99], "O77": [3.18, 2.06, 2.78], "O81": [1.01, 6.16, 8.75], "O96": [8.81, 5.64, 9.89], "O97": [11.91, 8.77, 2.29], "O100": [10.05, 9.6, 10.43], "O101": [0.71, 10.06, 11.27], "Y105": [2.52, 8.38, 6.95]}}, {"charge": "−1", "unpaired_electrons": 1, "carriers": "on or beside the defect", "lowest_of_the_charges_tried_at_fermi_levels": "above 4.41 eV", "formation_energy_in_r2scan_ev": 3.58, "correction_included_in_hse06_ev": 0.11, "bonds_of_the_added_Y": "O at 2.19, O at 2.21, O at 2.24, O at 2.33, O at 2.36 Å", "atoms_with_most_spin": [{"atom": "Y105", "spin": 0.14}, {"atom": "La26", "spin": 0.14, "from_the_added_atom_angstrom": 3.5, "bonds": "O at 2.38, O at 2.44, O at 2.45, O at 2.46, O at 2.51, O at 2.51, O at 3.04 Å"}, {"atom": "La39", "spin": 0.13, "from_the_added_atom_angstrom": 3.5, "bonds": "O at 2.31, O at 2.33, O at 2.34, O at 2.59, O at 2.61, O at 2.78 Å"}], "unpaired_electrons_tried_in_either_method": [1], "starts": {"HSE06": 2, "r²SCAN": 10}, "largest_force_ev_per_angstrom": 0.024, "relaxed_positions_of_atoms_that_moved_over_0.15_angstrom": {"La6": [10.3, 12.0, 10.16], "La10": [10.46, 7.91, 5.59], "La11": [8.45, 9.1, 8.76], "La13": [8.63, 6.79, 11.89], "La14": [6.19, 7.81, 5.65], "La20": [10.52, 10.03, 0.64], "La30": [11.13, 4.33, 4.76], "La32": [12.11, 1.03, 1.33], "La33": [2.07, 3.9, 1.68], "La35": [10.66, 5.54, 8.5], "La37": [1.74, 4.62, 7.05], "La39": [-0.15, 10.78, 6.64], "La40": [4.74, 4.45, 4.71], "O42": [6.6, 15.45, 3.65], "O48": [10.3, 10.47, 4.9], "O49": [8.23, 8.74, 5.71], "O50": [3.7, -0.1, 5.12], "O54": [1.02, 9.51, 8.17], "O58": [9.23, 3.16, 4.04], "O62": [0.21, 0.11, 9.05], "O63": [3.04, 6.38, 6.01], "O64": [12.22, 0.02, 5.42], "O65": [0.08, 1.93, 3.14], "O66": [6.62, 5.88, 0.91], "O70": [11.65, 3.57, 9.59], "O71": [9.95, 6.33, 3.85], "O72": [10.24, 7.8, 8.0], "O74": [6.31, 6.08, 4.02], "O77": [3.11, 2.04, 2.71], "O78": [2.67, 7.93, 10.43], "O80": [3.33, 3.06, 5.95], "O81": [0.94, 6.05, 8.86], "O82": [11.88, 6.04, 6.21], "O84": [3.54, 5.4, 2.94], "O89": [9.57, 5.38, 0.95], "O95": [6.49, 7.49, 8.0], "O96": [8.83, 5.42, 10.03], "O97": [11.96, 8.83, 2.2], "O100": [10.08, 9.63, 10.42], "O101": [0.75, 10.0, 11.26], "O102": [10.94, 7.45, 11.91], "Y105": [2.56, 8.52, 6.88]}}]}